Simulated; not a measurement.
{"formula": "C9H11MnN9O2", "space_group": "C2/c", "property": "band gap and magnetic moments under pressure", "method": {"name": "r²SCAN+rVV10, from cells of slightly less and more volume with the shape and atoms relaxed, at 0 K", "program": "dft", "known_error": "In our tests of r²SCAN on nine mostly stiff crystals without moments, the gap's dE/d ln V was on average 1.0 eV from the measured one and its dE/dP 7 meV per GPa, though a soft crystal's error per GPa can be many times that, and those tests say nothing of a magnet's slopes."}, "notes": ["Its molecules, chains or layers are only weakly bound to one another, so the modulus, and any slope per GPa, is rough.", "The remaining notes are on the crystal's structure and ground state.", "r²SCAN makes azides too stable beside N₂. So an azide can seem stable though the real one would release energy by giving off N₂.", "Without a U, the gap in r²SCAN+rVV10 of a compound with moments on an open d shell can be several times too narrow.", "r²SCAN+rVV10 can choose the wrong magnetic order, or give one to a crystal that really has none."], "caution": "Some of these results are doubtful; see the notes after them.", "values": {"gap_slope_with_pressure_meV_per_GPa": -36.3, "gap_slope_with_log_volume_eV": 0.62, "least_direct_gap_slope_with_log_volume_eV": 0.56, "log_moment_slope_with_log_volume": -0.01, "hydrostatic_bulk_modulus_GPa": 17.2}, "structure": {"cell": {"a": 17.115, "b": 11.692, "c": 6.374, "beta": 106.22}, "sites": [["Mn", "4e", 0, 0.0697, 0.25], ["C", "4e", 0, 0.5015, 0.25], ["C", "8f", 0.0679, 0.323, 0.2527], ["C", "8f", 0.0706, 0.442, 0.2567], ["C", "8f", 0.1386, 0.2533, 0.2446], ["C", "8f", 0.2174, 0.3079, 0.2494], ["O", "8f", 0.1855, 0.0766, 0.2037], ["N", "4e", 0, 0.2654, 0.25], ["N", "8f", 0.0619, 0.0783, 0.6154], ["N", "8f", 0.0796, 0.1725, 0.6913], ["N", "8f", 0.0968, 0.2628, 0.7592], ["N", "8f", 0.123, 0.1457, 0.2235], ["H", "4e", 0, 0.5939, 0.25], ["H", "8f", 0.126, 0.4877, 0.2604], ["H", "8f", 0.1557, 0.0031, 0.1712], ["H", "8f", 0.21, 0.3607, 0.1034], ["H", "8f", 0.2375, 0.3637, 0.3922], ["H", "8f", 0.2363, 0.2559, 0.7475]], "relaxed_in": "r²SCAN+rVV10", "starting_structure": "a measured one from the Crystallography Open Database"}, "ground_state": {"method": "r²SCAN+rVV10", "program": "dft", "energy_above_hull_meV_per_atom": 364, "band_gap_eV": 1.64, "magnetic_order": "ferromagnetic", "kind_of_order_is_decided_in_this_method": false}, "notes_on_the_results": {"notes": ["With 2% less and more volume (steps of 0.02 in ln V), and the shape and atoms relaxed, in the same magnetic order, the pressure changes by +0.37 and −0.31 GPa, which is a bulk modulus of 17.2 GPa. Each 1% of volume changes a by 0.36%, b by 0.23% and c by 0.40%, and the angles too.", "The r²SCAN+rVV10 gap changes by −13 meV when squeezed and by +12 meV when stretched, so dE/d ln V is 0.62 eV and dE/dP is −36.3 meV per GPa.", "The least direct gap changes by −11 meV when squeezed and by +11 meV when stretched, so its dE/d ln V is 0.56 eV and its dE/dP is −32.8 meV per GPa.", "The integral of the spin density's size, which is 0.16 μB per atom, changes by +0.02% when squeezed and by −0.02% when stretched, so d ln m/d ln V is −0.01. The net moment doesn't change.", "A slope of under 1 eV in the volume is within the method's error, so even its sign is unsure.", "The remaining notes are on the crystal's structure and ground state.", "The magnetic order is undecided, since the lowest states are too close to rank with confidence."]}, "run_times": {"this_property": ["r²SCAN+rVV10 relaxation in a fixed cell, 9 runs (64 atoms, 72 k-points, spin-polarised): from 50 s (1 step) to 2.3 min (9 steps) on 16 vCPUs (AMD EPYC), summing to 13 min.", "r²SCAN+rVV10 single point with band energies, 3 runs (64 atoms, 72 k-points, bands at 45 k-points, spin-polarised): 40 to 53 s each on 16 vCPUs (AMD EPYC), summing to 2.4 min.", "Together these used 4.2 vCPU-hours."]}}